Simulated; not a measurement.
{"formula": "NaCaMnO4", "space_group": "Cmcm", "property": "effective masses", "method": {"name": "r²SCAN+U without spin–orbit coupling or phonons, as the bare bands' conductivity masses, averaged over each edge's carriers at 300 K", "program": "The DFT code and BoltzTraP2 26.3.1"}, "notes": ["A carrier's mass is the harmonic mean over directions.", "The distance to the next band is the least at one k-point, among the states within 0.1 eV of the edge.", "The moments are held in their order, which a real crystal may have lost at 300 K. Another order, even of nearly the same energy, can halve or double a heavy mass.", "Values are capped at 50 mₑ. A heavier mass is only rough, and the interpolation's noise can make it far too light.", "These masses can depend strongly on the U, and with the same U two codes differed by a quarter in one of our tests. Real carriers in such a crystal may hop as small polarons, which are left out.", "Coordinates of k are in the reciprocal axes of the conventional cell.", "The remaining notes are on the crystal's structure and ground state.", "In our tests on oxides, the gap in r²SCAN with a U missed measured ones by 0.5 eV on average, and was about as often too wide as too narrow.", "r²SCAN+U can choose the wrong magnetic order, or give one to a crystal that really has none."], "caution": "Some of these results are doubtful; see the notes after them.", "structure": {"cell": {"a": 5.791, "b": 9.189, "c": 7.15}, "sites": [["Na", "4c", 0, 0.3206, 0.25], ["Ca", "4a", 0, 0, 0], ["Mn", "4c", 0, 0.6478, 0.25], ["O", "8f", 0, 0.2477, 0.5599], ["O", "8g", 0.2393, 0.5374, 0.25]], "relaxed_in": "r²SCAN+U (U = 1.7 eV on Mn)", "starting_structure": "a calculated one from the Open Quantum Materials Database"}, "values": {"electron_mass_mₑ": 4.6, "electron_masses_by_direction_mₑ": {"along a": 1.6, "along c": "over 50", "along b": "over 50"}, "electron_density_of_states_mass_mₑ": 11, "effective_density_of_conduction_states_at_300_K_per_cm3": 9.7e+20, "conduction_bottom_at": "zone-boundary point k = (0.5, 0.5, 0)", "distance_to_the_next_conduction_band_of_its_spin_eV": 0.14, "hole_mass_mₑ": 9.9, "hole_masses_by_direction_mₑ": {"along a": 4.2, "along b": 19, "along c": "over 50"}, "hole_density_of_states_mass_mₑ": 10, "effective_density_of_valence_states_at_300_K_per_cm3": 8.2e+20, "valence_top_at": "zone-boundary point k = (0, 0, 0.5)", "distance_to_the_next_valence_band_of_its_spin_eV": 0.11}, "ground_state": {"method": "r²SCAN+U", "program": "dft", "energy_above_hull_meV_per_atom": 36, "magnetic_order": "antiferromagnetic"}, "notes_on_the_results": {"notes": ["Electrons, whose edge lies at the zone-boundary point k = (0.5, 0.5, 0): 1.62 mₑ along a, 54 along c and 120 along b, with a harmonic mean of 4.64. Their density-of-states mass, with all bands and valleys, is 11.4 mₑ. At the edge's own wavevector, the next band of its spin lies 0.27 eV higher. Among the states within 0.1 eV of the edge, that vertical distance falls to about 0.14 eV.", "Holes, whose edge lies at the zone-boundary point k = (0, 0, 0.5): 4.23 mₑ along a, 19.0 along b and 68 along c, with a harmonic mean of 9.88. Their density-of-states mass, with all bands and valleys, is 10.2 mₑ. At the edge's own wavevector, the next band of its spin lies 0.56 eV lower. Among the states within 0.1 eV of the edge, that vertical distance falls to about 0.11 eV."], "on_the_method": {"known_error": "We have no test on magnets or on bands as narrow as its electrons' and holes', whose masses depend strongly on the functional and the U, and whose real carriers often hop as small polarons."}}, "run_times": {"this_property": ["r²SCAN+U single point with band energies, 5 runs (14 atoms, 192 k-points, spin-polarised): from 45 s (bands at 60 k-points) to 1.7 min (bands at 320 k-points) on 16 vCPUs, summing to 5.1 min.", "BoltzTraP2, band interpolation and Boltzmann transport (14 atoms, 10 bands, 571 irreducible k-points): 10 s on 4 vCPUs (Intel Xeon).", "Together these used 83 vCPU-minutes."]}}